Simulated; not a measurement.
{"series": "Defects on O's site in In2O3, at a charge of 0, as scatterers of heat", "what_changes": "the guest", "about": "These values are gathered from the members' own records, and the series may have further members that aren't given here. A pair of members is compared in the methods that have both. The methods disagree on it if two put it in opposite orders, each by more than any stated margin, and it's otherwise too close to tell if one is within that margin. Signs are counted likewise. A percentage is null where the mean size is within the margin. Agreement between methods doesn't show that they're right.", "quantities": [{"quantity": "the thermal resistivity that 1e20 defects per cm³ add at 300 K, in m K/kW", "methods_and_checks": ["Each value is from VASP's force constants in that method, our T-matrix for one defect, and phono3py's Boltzmann equation, with our own sum over the three lowest branches. HSE06 and PBEsol take part of their force constants from r²SCAN, so the three aren't independent. Scattering by free carriers is left out, and for dopants that give them the measured added resistivity is typically four times r²SCAN's. For other impurities r²SCAN's is typically off by a factor of 1.6, either way. Both missed our pass mark of 1.5. Defects nearly always lower the conductivity, so the tally of signs says little here."], "members": [{"member": "a vacancy", "r²SCAN": 30.5, "HSE06": 28.2, "PBEsol": 36.3}, {"member": "N", "r²SCAN": 4.76, "HSE06": 4.07, "PBEsol": 6.5}, {"member": "S", "r²SCAN": 8.81, "HSE06": 8.54, "PBEsol": 9.47}, {"member": "Se", "r²SCAN": 20.7, "HSE06": 20.5, "PBEsol": 22.6}], "agreement": {"all methods": {"on_each_member's_sign": {"agree": 4, "disagree": 0}, "on_each_pair's_order": {"agree": 6, "disagree": 0}}, "HSE06 against r²SCAN": {"on_each_member's_sign": {"agree": 4, "disagree": 0}, "on_each_pair's_order": {"agree": 6, "disagree": 0}, "mean_difference": -0.865, "mean_absolute_difference_as_percent_of_the_mean_size": 5.3, "mean_absolute_difference_in_changes_between_members_as_percent_of_their_mean_size": 7.5}, "PBEsol against r²SCAN": {"on_each_member's_sign": {"agree": 4, "disagree": 0}, "on_each_pair's_order": {"agree": 6, "disagree": 0}, "mean_difference": 2.52, "mean_absolute_difference_as_percent_of_the_mean_size": 15.6, "mean_absolute_difference_in_changes_between_members_as_percent_of_their_mean_size": 17.5}}}, {"quantity": "the fall in the conductivity, as a mean over directions, at 300 K with 1e20 defects per cm³, in per cent", "methods_and_checks": ["Each value is from VASP's force constants in that method, our T-matrix for one defect, and phono3py's Boltzmann equation, with our own sum over the three lowest branches. HSE06 and PBEsol take part of their force constants from r²SCAN, so the three aren't independent. Scattering by free carriers is left out, and for dopants that give them the measured added resistivity is typically four times r²SCAN's. For other impurities r²SCAN's is typically off by a factor of 1.6, either way. Both missed our pass mark of 1.5. Defects nearly always lower the conductivity, so the tally of signs says little here."], "members": [{"member": "a vacancy", "r²SCAN": 28.2, "HSE06": 25.7, "PBEsol": 30.7}, {"member": "N", "r²SCAN": 5.8, "HSE06": 4.8, "PBEsol": 7.3}, {"member": "S", "r²SCAN": 10.2, "HSE06": 9.5, "PBEsol": 10.4}, {"member": "Se", "r²SCAN": 21.0, "HSE06": 20.1, "PBEsol": 21.6}], "agreement": {"margin": 1.0, "all methods": {"on_each_member's_sign": {"agree": 4, "disagree": 0}, "on_each_pair's_order": {"agree": 6, "disagree": 0}}, "HSE06 against r²SCAN": {"on_each_member's_sign": {"agree": 4, "disagree": 0}, "on_each_pair's_order": {"agree": 6, "disagree": 0}, "mean_difference": -1.27, "mean_absolute_difference_as_percent_of_the_mean_size": 7.8, "mean_absolute_difference_in_changes_between_members_as_percent_of_their_mean_size": 7.1}, "PBEsol against r²SCAN": {"on_each_member's_sign": {"agree": 4, "disagree": 0}, "on_each_pair's_order": {"agree": 6, "disagree": 0}, "mean_difference": 1.2, "mean_absolute_difference_as_percent_of_the_mean_size": 7.4, "mean_absolute_difference_in_changes_between_members_as_percent_of_their_mean_size": 10.0}}}, {"quantity": "the guest's mean stiffness against being moved alone, as a change in per cent from that of the atom that it replaces", "methods_and_checks": ["Each value is from VASP's force constants in that method, our T-matrix for one defect, and phono3py's Boltzmann equation, with our own sum over the three lowest branches. HSE06 and PBEsol take part of their force constants from r²SCAN, so the three aren't independent. Scattering by free carriers is left out, and for dopants that give them the measured added resistivity is typically four times r²SCAN's. For other impurities r²SCAN's is typically off by a factor of 1.6, either way. Both missed our pass mark of 1.5."], "members": [{"member": "N", "r²SCAN": -2.0, "HSE06": -1.0, "PBEsol": -1.0}, {"member": "S", "r²SCAN": 22.0, "HSE06": 22.0, "PBEsol": 21.0}, {"member": "Se", "r²SCAN": 27.0, "HSE06": 27.0, "PBEsol": 25.0}], "agreement": {"margin": 2.0, "all methods": {"on_each_member's_sign": {"agree": 2, "disagree": 0, "too_close_to_tell": 1}, "on_each_pair's_order": {"agree": 3, "disagree": 0}}, "HSE06 against r²SCAN": {"on_each_member's_sign": {"agree": 2, "disagree": 0, "too_close_to_tell": 1}, "on_each_pair's_order": {"agree": 3, "disagree": 0}, "mean_difference": 0.333, "mean_absolute_difference_as_percent_of_the_mean_size": 2.0, "mean_absolute_difference_in_changes_between_members_as_percent_of_their_mean_size": 3.4}, "PBEsol against r²SCAN": {"on_each_member's_sign": {"agree": 2, "disagree": 0, "too_close_to_tell": 1}, "on_each_pair's_order": {"agree": 3, "disagree": 0}, "mean_difference": -0.667, "mean_absolute_difference_as_percent_of_the_mean_size": 7.8, "mean_absolute_difference_in_changes_between_members_as_percent_of_their_mean_size": 10.3}}}]}